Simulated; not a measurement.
{"material": "amorphous Al₀.₇P₀.₃O₁.₃₁N₀.₃₃ on GaN", "family": "amorphous insulators on GaN and silicon carbide", "design": {"channel": "GaN", "host": "Al", "guest": "P", "share": 0.3, "nitrogen": 0.2}, "what": "one cell of amorphous Al₀.₇P₀.₃O₁.₃₁N₀.₃₃", "formula": "Al33N15O62P14", "method": "Quenched from the melt with the learned potential PET-MAD, which also gave the vibrations, and relaxed with its cell in r²SCAN (our DFT code). The gap with vibrations is from one snapshot, so its difference from the gap at rest is noisy. A gap is at Γ. It passes over one filled level for every 20 anions, and up to as many empty ones that are spread over fewer than ten atoms. The optical permittivity is from r²SCAN in VASP.", "check_against_measurements": {"summary": "Barriers for holes were compared with 18 photoemission values from three groups, mostly of simple oxides on GaN. A change of insulator within one group's values was 0.63 eV off, against 1.03 eV for predicting no change, but among the metal oxides alone it was hardly better than predicting no change. Barriers for electrons failed the same check (1.6 eV off, no better than no change), and oxynitrides, the interface's own dipole and the other properties are unchecked.", "properties": {"barrier for holes": {"bar": "missed, with an error in a change of 0.63 eV, where 0.5 was allowed and predicting no change gives 1.03", "least_change_taken_as_resolved": "0.65 eV"}}, "failed": {"barrier for electrons": "an error in a change of 1.63 eV, against a bar of 0.50 and 1.60 for predicting no change"}}, "known_limit": "Against 12 measured cases on GaN and SiC, ten of this method's conduction edges were within about 0.8 eV, as often high as low. MgO's was about 3 eV too low, and that of an oxide of Al and Ti 1.5 eV too high. So a change in the barrier for electrons between insulators was no better than predicting none.", "caveats": ["By our own rule, a cell is partly crystallised if its cations' strongest Bragg peak is over half a perfect crystal's. Glassy ones have 0.15 to 0.4 of it, and some lie between.", "The hybrid's gaps of these glasses can miss those of real films by about 2 eV either way. Silica's is 9.9 eV against a measured 8.9 (Afanas'ev and Stesmans, 2000), and MgO's barriers on GaN are 2.3 eV for holes and 0.1 for electrons, against a measured 1.2 and 2.8 (Supardan and colleagues, 2019)."], "quench_ps": 14.1, "partly_crystallised": false, "density_g_cm3": 2.479, "optical_permittivity_zz": 2.52, "gap_ev": {"r2scan": 4.214, "hse06": 5.208, "dielectric_dependent_pbe0": 7.304, "dielectric_dependent_pbe0_with_vibrations": 6.879}, "cations": {"Al": {"anions_around": 4.182, "median_bond_angstrom": 1.801}, "P": {"anions_around": 4.0, "median_bond_angstrom": 1.551}}, "largest_force_left_ev_angstrom": 0.022, "structure_from_learned_potential": {"lattice_angstrom": [[11.935, 0.0, 0.0], [0.0, 11.935, 0.0], [0.0, 0.0, 11.935]], "sites_fractional": [["Al", 0.9939, 0.9085, 0.4065], ["Al", 0.4276, 0.6127, 0.748], ["O", 0.5886, 0.857, 0.6628], ["Al", 0.911, 0.4133, 0.7833], ["N", 0.8833, 0.5994, 0.5008], ["O", 0.411, 0.4799, 0.697], ["O", 0.7478, 0.7339, 0.6178], ["P", 0.8791, 0.7713, 0.0785], ["P", 0.4415, 0.6183, 0.0093], ["O", 0.9189, 0.3996, 0.2941], ["Al", 0.5013, 0.9554, 0.7357], ["O", 0.9492, 0.1961, 0.2416], ["Al", 0.1004, 0.0754, 0.8756], ["N", 0.8292, 0.3182, 0.1137], ["N", 0.4232, 0.2438, 0.5661], ["N", 0.522, 0.9452, 0.131], ["Al", 0.7938, 0.723, 0.4606], ["P", 0.0531, 0.8167, 0.6196], ["N", 0.6948, 0.9574, 0.9236], ["P", 0.931, 0.3228, 0.1944], ["O", 0.2839, 0.8322, 0.8894], ["O", 0.9135, 0.3939, 0.9307], ["O", 0.8148, 0.3076, 0.7237], ["O", 0.477, 0.7623, 0.2445], ["P", 0.442, 0.8487, 0.1565], ["P", 0.6909, 0.0709, 0.8435], ["O", 0.158, 0.189, 0.2834], ["O", 0.0865, 0.8324, 0.305], ["Al", 0.1628, 0.5517, 0.2455], ["O", 0.7061, 0.3584, 0.9455], ["O", 0.6275, 0.4242, 0.5785], ["Al", 0.0457, 0.3194, 0.5824], ["Al", 0.3461, 0.4073, 0.0139], ["O", 0.0226, 0.0468, 0.3581], ["O", 0.8661, 0.8612, 0.8507], ["Al", 0.2084, 0.7958, 0.228], ["O", 0.1889, 0.5414, 0.5171], ["O", 0.9619, 0.7283, 0.9871], ["Al", 0.0542, 0.924, 0.0799], ["Al", 0.2775, 0.2076, 0.6068], ["O", 0.0544, 0.945, 0.936], ["O", 0.1103, 0.215, 0.9333], ["O", 0.3866, 0.5801, 0.8988], ["Al", 0.9721, 0.7261, 0.3006], ["O", 0.5766, 0.3296, 0.7671], ["Al", 0.0438, 0.5844, 0.4857], ["O", 0.2651, 0.6624, 0.2645], ["Al", 0.1426, 0.3172, 0.0353], ["O", 0.6157, 0.1404, 0.9336], ["O", 0.271, 0.3181, 0.117], ["N", 0.7019, 0.4833, 0.3743], ["O", 0.6696, 0.6165, 0.2104], ["O", 0.568, 0.5993, 0.9998], ["Al", 0.4015, 0.6726, 0.3359], ["O", 0.0022, 0.428, 0.4957], ["Al", 0.1712, 0.3111, 0.8184], ["O", 0.0498, 0.6024, 0.332], ["O", 0.2166, 0.3991, 0.9324], ["O", 0.5711, 0.6415, 0.6865], ["Al", 0.0466, 0.0649, 0.6135], ["Al", 0.7026, 0.4059, 0.7089], ["Al", 0.8674, 0.4511, 0.4271], ["O", 0.2948, 0.2787, 0.7383], ["Al", 0.5805, 0.2932, 0.9115], ["O", 0.045, 0.3462, 0.1382], ["P", 0.6321, 0.591, 0.3299], ["Al", 0.1014, 0.6741, 0.0187], ["O", 0.0086, 0.0871, 0.7586], ["O", 0.7799, 0.3294, 0.4739], ["O", 0.3601, 0.709, 0.4662], ["O", 0.234, 0.061, 0.8321], ["N", 0.4685, 0.9448, 0.8912], ["O", 0.6876, 0.7561, 0.8198], ["O", 0.1295, 0.5644, 0.1048], ["N", 0.1054, 0.7257, 0.5394], ["O", 0.9607, 0.7469, 0.6975], ["N", 0.424, 0.7584, 0.0325], ["O", 0.0774, 0.0503, 0.1523], ["O", 0.3878, 0.5356, 0.0927], ["O", 0.3772, 0.249, 0.346], ["O", 0.1942, 0.0848, 0.6084], ["Al", 0.8589, 0.6303, 0.6532], ["N", 0.8808, 0.8136, 0.3825], ["P", 0.0548, 0.1188, 0.2594], ["P", 0.7529, 0.8384, 0.9014], ["P", 0.8106, 0.3975, 0.0095], ["O", 0.3788, 0.9599, 0.6654], ["O", 0.135, 0.7989, 0.0977], ["O", 0.7921, 0.5219, 0.0379], ["P", 0.4109, 0.8276, 0.907], ["P", 0.6401, 0.7467, 0.6923], ["O", 0.5066, 0.567, 0.3344], ["O", 0.6144, 0.0579, 0.7421], ["O", 0.3201, 0.8833, 0.1914], ["O", 0.2113, 0.4238, 0.3128], ["O", 0.8035, 0.1178, 0.8165], ["O", 0.5667, 0.313, 0.4123], ["O", 0.2975, 0.6746, 0.6933], ["O", 0.3875, 0.4225, 0.4556], ["O", 0.1139, 0.6948, 0.8728], ["Al", 0.5591, 0.9964, 1.0], ["Al", 0.2402, 0.4224, 0.4608], ["O", 0.8936, 0.6914, 0.1762], ["N", 0.8101, 0.5202, 0.7403], ["P", 0.4372, 0.3036, 0.4485], ["N", 0.0089, 0.9286, 0.5578], ["Al", 0.2522, 0.673, 0.5509], ["O", 0.1871, 0.3006, 0.529], ["Al", 0.9101, 0.1965, 0.7269], ["Al", 0.6935, 0.6224, 0.0687], ["Al", 0.012, 0.8177, 0.8452], ["Al", 0.2611, 0.2921, 0.2604], ["N", 0.0409, 0.3385, 0.7366], ["N", 0.1325, 0.862, 0.7237], ["O", 0.4574, 0.3306, 0.9696], ["O", 0.9124, 0.8903, 0.1113], ["O", 0.4595, 0.7514, 0.8164], ["Al", 0.2188, 0.7495, 0.7885], ["N", 0.756, 0.7641, 0.0197], ["P", 0.6665, 0.3885, 0.4619], ["O", 0.9697, 0.1883, 0.5804], ["Al", 0.4379, 0.3417, 0.6978], ["Al", 0.2473, 0.9836, 0.7135], ["O", 0.6618, 0.6915, 0.4046]]}, "structure_after_r2scan": {"lattice_angstrom": [[11.897, -0.222, 0.011], [-0.222, 11.825, -0.022], [0.011, -0.022, 12.033]], "sites_fractional": [["Al", 0.9955, 0.9066, 0.4069], ["Al", 0.4263, 0.6126, 0.7511], ["O", 0.5931, 0.8583, 0.6651], ["Al", 0.9082, 0.4145, 0.7829], ["N", 0.8814, 0.5968, 0.5002], ["O", 0.41, 0.4791, 0.6997], ["O", 0.7489, 0.7337, 0.6186], ["P", 0.8816, 0.7717, 0.0777], ["P", 0.442, 0.6193, 0.0112], ["O", 0.916, 0.3965, 0.2907], ["Al", 0.5061, 0.9554, 0.7383], ["O", 0.9425, 0.1917, 0.237], ["Al", 0.1032, 0.0744, 0.8732], ["N", 0.826, 0.3146, 0.1095], ["N", 0.4176, 0.2445, 0.5659], ["N", 0.5284, 0.9514, 0.1331], ["Al", 0.7935, 0.7203, 0.461], ["P", 0.0557, 0.8146, 0.6208], ["N", 0.7002, 0.9573, 0.9256], ["P", 0.9274, 0.3199, 0.191], ["O", 0.2853, 0.8286, 0.8914], ["O", 0.9123, 0.399, 0.9299], ["O", 0.8138, 0.3041, 0.7201], ["O", 0.4791, 0.7667, 0.2454], ["P", 0.4458, 0.8532, 0.1588], ["P", 0.6982, 0.0723, 0.8479], ["O", 0.1502, 0.1968, 0.287], ["O", 0.0892, 0.8336, 0.3059], ["Al", 0.1609, 0.5529, 0.245], ["O", 0.705, 0.3584, 0.9423], ["O", 0.6278, 0.4195, 0.5766], ["Al", 0.042, 0.3201, 0.5809], ["Al", 0.3467, 0.4077, 0.0114], ["O", 0.0167, 0.0466, 0.3565], ["O", 0.8696, 0.8613, 0.8504], ["Al", 0.2097, 0.7991, 0.2283], ["O", 0.1891, 0.5416, 0.5133], ["O", 0.9633, 0.7295, 0.9864], ["Al", 0.0592, 0.9269, 0.0788], ["Al", 0.2712, 0.2112, 0.606], ["O", 0.0588, 0.9437, 0.9359], ["O", 0.1071, 0.2145, 0.931], ["O", 0.3871, 0.577, 0.9017], ["Al", 0.9714, 0.7244, 0.2993], ["O", 0.5733, 0.3257, 0.7654], ["Al", 0.0438, 0.5844, 0.4844], ["O", 0.2648, 0.6664, 0.2659], ["Al", 0.1409, 0.3163, 0.0341], ["O", 0.6202, 0.1404, 0.9352], ["O", 0.2691, 0.3172, 0.1147], ["N", 0.6968, 0.4823, 0.3717], ["O", 0.6707, 0.6203, 0.2131], ["O", 0.5681, 0.6013, 0.0026], ["Al", 0.4019, 0.6757, 0.3364], ["O", 0.999, 0.4265, 0.4938], ["Al", 0.1676, 0.3143, 0.8176], ["O", 0.0483, 0.6016, 0.3311], ["O", 0.2158, 0.4011, 0.9324], ["O", 0.5687, 0.6419, 0.687], ["Al", 0.0449, 0.0627, 0.6144], ["Al", 0.7024, 0.4004, 0.7056], ["Al", 0.8661, 0.4493, 0.4235], ["O", 0.2888, 0.2805, 0.7373], ["Al", 0.5778, 0.2918, 0.9093], ["O", 0.043, 0.3445, 0.1358], ["P", 0.6288, 0.5906, 0.3296], ["Al", 0.1019, 0.6752, 0.0186], ["O", 0.0113, 0.0861, 0.7579], ["O", 0.7749, 0.3268, 0.4675], ["O", 0.3637, 0.711, 0.4671], ["O", 0.2374, 0.0628, 0.8309], ["N", 0.4722, 0.9467, 0.8935], ["O", 0.6884, 0.7558, 0.82], ["O", 0.1277, 0.5667, 0.1057], ["N", 0.1089, 0.724, 0.5426], ["O", 0.9621, 0.7435, 0.6976], ["N", 0.4254, 0.7596, 0.0338], ["O", 0.0793, 0.0536, 0.1537], ["O", 0.3866, 0.5357, 0.0945], ["O", 0.3694, 0.2495, 0.347], ["O", 0.194, 0.0822, 0.6084], ["Al", 0.8578, 0.6277, 0.6509], ["N", 0.8812, 0.8098, 0.3802], ["P", 0.0495, 0.1201, 0.2591], ["P", 0.7561, 0.838, 0.9024], ["P", 0.8093, 0.3976, 0.0085], ["O", 0.383, 0.9597, 0.6691], ["O", 0.137, 0.802, 0.0985], ["O", 0.7906, 0.5208, 0.0425], ["P", 0.4124, 0.8276, 0.9092], ["P", 0.6422, 0.7474, 0.6931], ["O", 0.5019, 0.5673, 0.3295], ["O", 0.6243, 0.0588, 0.7453], ["O", 0.3249, 0.8875, 0.1931], ["O", 0.2127, 0.427, 0.3103], ["O", 0.8128, 0.1226, 0.8269], ["O", 0.5613, 0.3093, 0.4111], ["O", 0.2971, 0.6727, 0.6947], ["O", 0.3877, 0.4239, 0.4563], ["O", 0.1125, 0.6907, 0.8727], ["Al", 0.565, 0.9993, 0.0015], ["Al", 0.2399, 0.4233, 0.4572], ["O", 0.8952, 0.6908, 0.1736], ["N", 0.8082, 0.5188, 0.7401], ["P", 0.432, 0.3035, 0.4489], ["N", 0.011, 0.9237, 0.5579], ["Al", 0.2552, 0.6733, 0.552], ["O", 0.1832, 0.3027, 0.5287], ["Al", 0.9154, 0.1988, 0.7297], ["Al", 0.6937, 0.6211, 0.0723], ["Al", 0.0134, 0.815, 0.8459], ["Al", 0.26, 0.2952, 0.2575], ["N", 0.0364, 0.3382, 0.7362], ["N", 0.1349, 0.8613, 0.7251], ["O", 0.4566, 0.3307, 0.9682], ["O", 0.9166, 0.8922, 0.1107], ["O", 0.4607, 0.7515, 0.8193], ["Al", 0.2185, 0.7476, 0.7884], ["N", 0.7583, 0.763, 0.0193], ["P", 0.6634, 0.3861, 0.4592], ["O", 0.9688, 0.1845, 0.582], ["Al", 0.4355, 0.341, 0.6976], ["Al", 0.251, 0.9856, 0.713], ["O", 0.6586, 0.6896, 0.4082]]}, "run_times": ["r²SCAN and HSE06 on the channel's crystal in our DFT code (4 atoms): 11 s on 16 vCPUs (Intel Xeon).", "melt, quench and vibrations of the glass with PET-MAD, 6 runs (124 atoms): 2,501 to 3,878 s each on 4 vCPUs (AMD EPYC).", "r²SCAN relaxation of the glass in our DFT code, with no result: 490 s on 16 vCPUs (AMD EPYC).", "r²SCAN relaxation of the glass in our DFT code, 5 runs (124 atoms): 137 to 639 s each on 16 vCPUs (AMD EPYC, Intel Xeon).", "levels of the glass in our DFT code, once with HSE06 and twice with dielectric-dependent PBE0, 5 runs (124 atoms): 275 to 409 s each on 16 vCPUs (AMD EPYC, Intel Xeon).", "melt and quench of the insulator on the channel with PET-MAD, 10 runs (308 atoms): 1,383 to 1,779 s each on 16 vCPUs (AMD EPYC, Intel Xeon).", "r²SCAN relaxation of the stack in our DFT code, 10 runs (398 atoms): 393 to 882 s each on 16 vCPUs (AMD EPYC, Intel Xeon)."]}